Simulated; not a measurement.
{"subject": "Diffusion of one Ru adatom at an A step (with a square microfacet) of Re(0001)", "series": ["Adatoms at an A step (with a square microfacet) of Re(0001), in which the adatom changes", "Ru adatoms at an A step (with a square microfacet) of metals' close-packed faces, in which the substrate's metal changes"], "substrate": "The cell has Re₁₀₈ and one adatom, in 8.25 × 19.58 Å at 90°, and is 24.9 Å high. It was cut from the hcp crystal (a = 2.752 Å in r²SCAN+rVV10, and r²SCAN+rVV10's c/a of 1.618), with close-packed rows along x, and its lowest 54 atoms are held. The slab is the vicinal (1 0 -1 8) face, whose straight steps have no kinks and lie only four or five rows apart. The clean slab was relaxed in each semilocal method, also from one random shake, which found nothing lower by over 0.02 eV. No other reconstruction was tried, whatever the real face does.", "method": {"r²SCAN+rVV10": "Plane-wave PAW in the DFT code, with a cutoff of 450 eV (the middle of a smooth one), 4 × 2 k-points shifted off Γ, Gaussian smearing of 0.15 eV extrapolated to zero, and a dipole correction. Spin is collinear, with a free moment. Each site and saddle is converged to 0.03 eV/Å on DFT's own forces, and each saddle's DFT curvature along its path is negative or nearly zero, unless a doubt says otherwise. Forces had an SCF tolerance of 1e-6 eV an atom, which is looser than the default. Each energy had the default, and the program's search for lower electronic states.", "PBEsol": "Converged in the same way at its own lattice constant (-0.0%), with a cutoff of 420 eV. Its points began at r²SCAN+rVV10's, and it had no search of its own for other sites or paths.", "RPBE": "Converged in the same way at its own lattice constant (+1.2%), with a cutoff of 420 eV. Its points began at r²SCAN+rVV10's, and it had no search of its own for other sites or paths.", "search": "The learned potential PET-MAD-S v1.6.0, corrected to this case's 40 r²SCAN+rVV10 points, proposed the structures. From 17 unlike places it found 5 sites and traced 3 paths between sites, and 2 exchanges with one surface atom, of which DFT followed the lowest if it came within about 0.6 eV of the hops. Every energy here is DFT's, but which sites a saddle joins, and the stability of each point in other directions, rest on that corrected potential.", "left_out": "The energies have no zero-point or thermal part, and no spin–orbit coupling. The cell is neutral, and the surface has no defects but those named."}, "known_errors": ["Against 5 measured barriers along steps, r²SCAN+rVV10's median error is 35% (0.27 eV), and against 10 measured Ehrlich–Schwoebel barriers it is 0.15 eV (120% of their mean size), with 0.68 eV the worst. PBEsol's are 39% and 136%, and RPBE's 30% and 98%. Always guessing the median measured value would err by 18% and 0.05 eV (44%), so both miss our marks. It was noticed afterwards that one measured descent probably counts from a trap at the step's brink. Counted so, r²SCAN+rVV10's median error falls to 0.10 eV (85%), which still misses. Real steps have kinks, at which descent can be easier. On flat faces, mostly of metals, r²SCAN+rVV10's barriers have a median error of 26% against 87 measurements, which misses our mark of 20%.", "Against 26 measured adsorption energies of metal atoms, nearly all on metals, r²SCAN+rVV10's median error is 26% (0.53 eV; always guessing the measured median gives 15%), and it binds too strongly in 21. That misses our mark of 10%.", "A harder search from other starts, begun on another potential, was made for 7 random cases of this sort (1 slower one had not ended, and may do worse). It changed none of 27 barriers by over 0.03 eV, and 1 more had a value in only one of the searches. Rearranged structures are only met by chance, and it met one over 0.1 eV below the usual search's lowest in none of those cases.", "In 4 random cases at steps, one more layer with a finer k-mesh and more vacuum changed barriers by a mean of 0.02 eV (4% of their mean size) and at most 0.05 eV, and adsorption energies by a mean of 0.01 eV (1% or less of their mean size) and at most 0.01 eV. It changed one case's Ehrlich–Schwoebel barriers by more, from +0.09 to -0.06 eV by a hop, and from -0.07 to -0.16 by exchange. Wider terraces weren't tried. "], "meanings": "An adsorption energy is from the clean slab and the free atom, and is negative where the atom binds. The terrace's hop runs along the step, between the first and second rows behind the edge's own. A barrier for descending counts from the lowest site at the brink, or from the terrace's if the brink has none. An Ehrlich–Schwoebel barrier is the descent's saddle less that of the terrace's hop. In an exchange the adatom takes the place of an atom of the edge, and pushes it out to the step's foot. Exchange on the terrace and along the foot isn't covered, though on some (100) faces it is the terrace's easier move.", "energies_eV": {"barrier for hopping on the terrace": {"RPBE": 0.581}, "barrier for hopping along the step's foot": {"r²SCAN+rVV10": 1.181, "PBEsol": 1.212, "RPBE": 1.147}, "barrier for descending by a hop": {"r²SCAN+rVV10": 1.083, "PBEsol": 1.167, "RPBE": 1.015}, "Ehrlich–Schwoebel barrier, by a hop": {"r²SCAN+rVV10": 0.303}, "barrier for descending by exchange": {"r²SCAN+rVV10": 0.803, "PBEsol": 0.766, "RPBE": 0.873}, "Ehrlich–Schwoebel barrier, by exchange": {"r²SCAN+rVV10": 0.024}, "adsorption energy at the step's foot": {"r²SCAN+rVV10": -7.042, "PBEsol": -8.057, "RPBE": -6.434}}, "agreement_between_methods": ["The barrier for hopping along the step's foot spans 0.065 eV among these 3 methods, or 6% of their mean size.", "The adsorption energy at the step's foot spans 1.623 eV among these 3 methods, or 23% of their mean size.", "Of descent by a hop and descent by exchange, descent by exchange is lower in r²SCAN+rVV10, PBEsol and RPBE.", "They agree on the sign of each energy that more than one of them gives."], "rates_per_second": {"about": "At 25, 100, 250 and 400 °C, for crossing one copy of that saddle from the site that its barrier counts from, by transition-state theory with no tunnelling or recrossing. Every method takes r²SCAN+rVV10's prefactors, which treat the adatom alone, on a held slab, as a quantum harmonic oscillator. The prefactors haven't been checked against measurements, and an error of 0.1 eV in a barrier changes a rate 49-fold at 25 °C and 5.6-fold at 400 °C.", "hopping on the terrace": {"prefactor": "4.6e12, 4.5e12, 4.5e12, 4.5e12 (from vibrations of 3.4, 3.6 and 7.4 THz at the site, and 3.7 and 5.6 THz across the saddle)", "r²SCAN+rVV10": "3.6e2, 3.8e4, 7.8e6, 1.5e8", "PBEsol": "6.2e1, 9.4e3, 2.9e6, 6.8e7", "RPBE": "6.9e2, 6.4e4, 1.1e7, 2.0e8", "fastest_over_slowest": "11, 6.9, 4, 2.9"}, "hopping along the step's foot": {"prefactor": "7.0e12, 6.9e12, 6.8e12, 6.8e12 (from vibrations of 3.5, 3.7 and 6.5 THz at the site, and 2.6 and 4.8 THz across the saddle)", "r²SCAN+rVV10": "7.7e-8, 7.8e-4, 2.9e1, 9.8e3", "PBEsol": "2.3e-8, 3.0e-4, 1.4e1, 5.7e3", "RPBE": "2.9e-7, 2.2e-3, 6.1e1, 1.8e4", "fastest_over_slowest": "13, 7.5, 4.2, 3.1"}, "descending by a hop": {"prefactor": "4.5e12, 4.5e12, 4.4e12, 4.4e12 (from vibrations of 3.2, 4.5 and 7.5 THz at the site, and 3.8 and 6.3 THz across the saddle)", "r²SCAN+rVV10": "2.2e-6, 1.1e-2, 1.6e2, 3.5e4", "PBEsol": "8.5e-8, 7.8e-4, 2.5e1, 8.1e3", "RPBE": "3.2e-5, 8.8e-2, 7.4e2, 1.1e5", "fastest_over_slowest": "3.7e2, 1.1e2, 29, 14"}, "descending by exchange": {"prefactor": "4.6e12, 4.5e12, 4.5e12, 4.5e12 (assumed to be that for hopping on the terrace, so these rates may be tenfold off or more)", "r²SCAN+rVV10": "1.2e-1, 6.5e1, 8.2e4, 4.3e6", "PBEsol": "5.2e-1, 2.0e2, 1.9e5, 8.2e6", "RPBE": "8.0e-3, 7.3e0, 1.7e4, 1.3e6", "fastest_over_slowest": "64, 28, 11, 6.3"}}, "sites_and_saddles_in_r²SCAN+rVV10": {"terrace site": {"nearest_neighbours_A": "1 Re at 2.40, 1 Re at 2.41, 1 Re at 2.42", "distance_beyond_the_edge's_row_A": -3.12, "height_over_the_edge's_row_A": 1.93, "most_displaced_atom_of_the_slab": "Re, by 0.13 Å", "adatom's_Bader_charge_e": -0.34, "adatom's_Hirshfeld_moment_muB": 0.0, "change_in_the_work_function_eV": -0.28, "atoms_around_the_adatom_A": "Ru 0.00 0.00 0.00; Re -1.42 1.19 -1.52; Re 1.43 1.19 -1.52; Re 0.00 -1.24 -2.09; Re 0.00 3.47 -1.21; Re -2.75 -1.13 -2.16; Re 2.76 -1.13 -2.16; Re 0.00 0.84 -3.76"}, "saddle on the terrace": {"nearest_neighbours_A": "1 Re at 2.37, 1 Re at 2.40, 1 Re at 2.64", "distance_beyond_the_edge's_row_A": -3.65, "height_over_the_edge's_row_A": 1.95, "most_displaced_atom_of_the_slab": "Re, by 0.19 Å", "adatom's_Bader_charge_e": -0.32, "adatom's_Hirshfeld_moment_muB": 0.92, "cell's_moment_muB": 0.94, "change_in_the_work_function_eV": -0.26, "adatom's_rough_share_of_the_motion_along_the_path": 0.83, "atoms_around_the_adatom_A": "Ru 0.00 0.00 0.00; Re 0.36 1.84 -1.44; Re -1.12 -0.73 -2.00; Re 1.68 -0.64 -1.93; Re -2.43 1.67 -1.52; Re 3.09 1.68 -1.56; Re 0.31 -2.95 -2.63; Re -1.05 1.37 -3.69"}, "site at the brink": {"energy_over_the_terrace_site_eV": -0.182, "nearest_neighbours_A": "2 Re at 2.36, 1 Re at 2.50", "distance_beyond_the_edge's_row_A": -0.53, "height_over_the_edge's_row_A": 1.8, "most_displaced_atom_of_the_slab": "Re, by 0.21 Å", "adatom's_Bader_charge_e": -0.37, "adatom's_Hirshfeld_moment_muB": 0.0, "change_in_the_work_function_eV": -0.19, "atoms_around_the_adatom_A": "Ru 0.00 0.00 0.00; Re -1.55 0.87 -1.55; Re 1.55 0.87 -1.55; Re 0.00 -1.44 -2.04; Re -2.76 -1.37 -2.10; Re 2.76 -1.37 -2.10; Re 0.00 0.62 -3.72"}, "saddle of the descent by a hop": {"energy_over_the_terrace_site_eV": 0.901, "nearest_neighbours_A": "2 Re at 2.35", "distance_beyond_the_edge's_row_A": 0.79, "height_over_the_edge's_row_A": 1.72, "most_displaced_atom_of_the_slab": "Re, by 0.18 Å", "adatom's_Bader_charge_e": -0.23, "adatom's_Hirshfeld_moment_muB": 1.27, "cell's_moment_muB": 1.25, "change_in_the_work_function_eV": -0.21, "adatom's_rough_share_of_the_motion_along_the_path": 0.91, "atoms_around_the_adatom_A": "Ru 0.00 0.00 0.00; Re -1.47 -0.50 -1.76; Re 1.47 -0.50 -1.76; Re 0.00 -2.70 -2.28; Re 0.00 -0.68 -3.97; Re -1.40 1.67 -3.41; Re 1.40 1.67 -3.41"}, "saddle of the descent by exchange": {"energy_over_the_terrace_site_eV": 0.622, "nearest_neighbours_A": "1 Re at 2.40, 1 Re at 2.43, 1 Re at 2.65, 1 Re at 2.66", "distance_beyond_the_edge's_row_A": -0.52, "height_over_the_edge's_row_A": 0.99, "most_displaced_atom_of_the_slab": "Re, by 1.50 Å, with its neighbours 1 Re at 2.39, 1 Ru at 2.40, 1 Re at 2.42, 1 Re at 2.61, 1 Re at 2.64 Å", "adatom's_Bader_charge_e": -0.36, "adatom's_Hirshfeld_moment_muB": 0.39, "cell's_moment_muB": 0.34, "change_in_the_work_function_eV": 0.01, "adatom's_rough_share_of_the_motion_along_the_path": 0.38, "atoms_around_the_adatom_A": "Ru 0.00 0.00 0.00; Re -1.26 1.89 -0.79; Re 1.13 -1.69 -1.33; Re 2.39 0.78 -0.83; Re -1.67 -1.64 -1.27; Re 1.01 0.41 -2.88; Re -3.21 0.47 -0.71; Re -1.72 0.43 -2.95; Re -0.17 2.93 -2.64; Re -0.33 -1.88 -3.53"}, "site at the step's foot": {"nearest_neighbours_A": "2 Re at 2.50, 2 Re at 2.57, 1 Re at 2.79", "distance_beyond_the_edge's_row_A": 2.2, "height_over_the_edge's_row_A": 0.03, "most_displaced_atom_of_the_slab": "Re, by 0.06 Å", "adatom's_Bader_charge_e": -0.3, "adatom's_Hirshfeld_moment_muB": 0.0, "change_in_the_work_function_eV": -0.07, "atoms_around_the_adatom_A": "Ru 0.00 0.00 0.00; Re -1.42 -0.10 -2.06; Re 1.42 -0.10 -2.06; Re 1.37 -2.13 -0.48; Re -1.37 -2.13 -0.48; Re 0.00 2.26 -1.65; Re 0.00 -2.41 -2.67; Re -2.74 2.24 -1.72; Re 2.74 2.24 -1.72"}, "saddle along the step's foot": {"energy_over_the_terrace_site_eV": -0.022, "nearest_neighbours_A": "1 Re at 2.36, 1 Re at 2.47, 2 Re at 2.79", "distance_beyond_the_edge's_row_A": 2.55, "height_over_the_edge's_row_A": -0.08, "most_displaced_atom_of_the_slab": "Re, by 0.27 Å", "adatom's_Bader_charge_e": -0.21, "adatom's_Hirshfeld_moment_muB": 0.94, "cell's_moment_muB": 0.93, "change_in_the_work_function_eV": -0.04, "adatom's_rough_share_of_the_motion_along_the_path": 0.94, "atoms_around_the_adatom_A": "Ru 0.00 0.00 0.00; Re 0.00 -0.45 -2.32; Re 0.00 -2.42 -0.47; Re -1.37 1.86 -1.57; Re 1.37 1.85 -1.57; Re -2.76 -0.44 -1.99; Re 2.77 -0.44 -1.99; Re -2.72 -2.50 -0.47; Re 2.73 -2.50 -0.47; Re -1.39 -2.78 -2.67; Re 1.40 -2.78 -2.67"}}, "clean_surface": {"work_function_eV": {"r²SCAN+rVV10": 4.76, "PBEsol": 4.76, "RPBE": 4.5}}, "free_atom": {"moment_muB": {"r²SCAN+rVV10": 4.0, "PBEsol": 4.0, "RPBE": 4.0}}, "run_times": ["r²SCAN+rVV10 relaxation of a bulk metal in the DFT code (2 atoms): 15 s on 8 vCPUs (AMD EPYC).", "r²SCAN+rVV10 relaxation of a clean slab (108 atoms): 1,430 s on 16 vCPUs (Intel Xeon).", "search for sites and paths on the learned potential PET-MAD-S v1.6.0 (109 atoms): 479 s on 8 vCPUs (AMD EPYC).", "r²SCAN+rVV10 single points that steer the search in the DFT code, 6 runs (109 atoms): 412 to 1,311 s each on 16 vCPUs (AMD EPYC, Intel Xeon).", "search for sites and paths on the learned potential PET-MAD-S v1.6.0, corrected to the DFT points so far, 3 runs (109 atoms): 316 to 979 s each on 8 vCPUs (AMD EPYC, Intel Xeon).", "r²SCAN+rVV10 points that settle a minimum, and its search for lower states, in the DFT code, 3 runs (109 atoms): 1,293 to 2,353 s each on 16 vCPUs (AMD EPYC, Intel Xeon).", "r²SCAN+rVV10 points that settle a saddle, and its search for lower states, in the DFT code, 3 runs (109 atoms): 1,344 to 3,385 s each on 16 vCPUs (AMD EPYC, Intel Xeon).", "convergence of a site or saddle in the DFT code, with no result as it ran out of memory: 1,516 s on 16 vCPUs (AMD EPYC).", "r²SCAN+rVV10 points that settle a saddle, and its search for lower states, in the DFT code (109 atoms): 849 s on 32 vCPUs (AMD EPYC).", "r²SCAN+rVV10 single point of a clean slab, with the search for lower states, in the DFT code (108 atoms): 2,062 s on 16 vCPUs (Intel Xeon).", "r²SCAN+rVV10 states of a free atom in the DFT code (1 atoms): 40 s on 8 vCPUs (AMD EPYC).", "r²SCAN+rVV10 single points for the adatom's vibrations in the DFT code, 6 runs (109 atoms): 671 to 2,644 s each on 16 vCPUs (AMD EPYC, Intel Xeon).", "PBEsol relaxation of a bulk metal in the DFT code (2 atoms): 9 s on 8 vCPUs (AMD EPYC).", "PBEsol relaxation of a clean slab, 2 runs (108 atoms): 100 to 880 s each on 16 vCPUs (Intel Xeon 6975P-C).", "PBEsol single point of a clean slab, with the search for lower states, in the DFT code (108 atoms): 758 s on 16 vCPUs (Intel Xeon).", "PBEsol states of a free atom in the DFT code (1 atoms): 14 s on 8 vCPUs (AMD EPYC).", "PBEsol points that settle a minimum, and its search for lower states, in the DFT code, 3 runs (109 atoms): 789 to 2,710 s each on 16 vCPUs (AMD EPYC, Intel Xeon).", "PBEsol points that settle a saddle, and its search for lower states, in the DFT code, 4 runs (109 atoms): 1,081 to 3,331 s each on 16 vCPUs (Intel Xeon).", "RPBE relaxation of a bulk metal in the DFT code (2 atoms): 8 s on 8 vCPUs (AMD EPYC).", "RPBE relaxation of a clean slab, 2 runs (108 atoms): 94 to 1,008 s each on 16 vCPUs (Intel Xeon, Intel Xeon 6975P-C).", "RPBE single point of a clean slab, with the search for lower states, in the DFT code (108 atoms): 627 s on 16 vCPUs (Intel Xeon).", "RPBE states of a free atom in the DFT code (1 atoms): 16 s on 8 vCPUs (AMD EPYC).", "RPBE points that settle a minimum, and its search for lower states, in the DFT code, 3 runs (109 atoms): 726 to 1,369 s each on 16 vCPUs (AMD EPYC, Intel Xeon).", "RPBE points that settle a saddle, and its search for lower states, in the DFT code, 4 runs (109 atoms): 1,038 to 1,469 s each on 16 vCPUs (AMD EPYC)."]}